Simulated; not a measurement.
{"formula": "TbB3O6", "space_group": "C2/c", "property": "effective masses", "method": {"name": "r²SCAN without spin–orbit coupling or phonons, as the bare bands' conductivity masses, averaged over each edge's carriers at 300 K", "program": "Our DFT code and BoltzTraP2 26.3.1", "known_error": "We have no test with 4f electrons in the core, and in our tests against HSE06 with spin–orbit coupling, r²SCAN's mean masses were 8% off for the electrons of 12 semiconductors and 13% off for the holes of nine, which were mostly too light."}, "notes": ["A carrier's mass is the harmonic mean over directions.", "The distance to the next band is the least at one k-point, among the states within 0.1 eV of the edge.", "Real 4f levels, which are left out, can lie within the gap, and then take the place of a band edge.", "Coordinates of k are in the reciprocal axes of the conventional cell.", "The remaining notes are on the crystal's structure and ground state.", "A real form can lie above another if it is made at high pressure or temperature. DFT can also misrank two forms, as r²SCAN puts rutile above anatase, and hcp Co above bcc.", "Tb is calculated as trivalent, with its 4f electrons held in the core, so their moment and levels are left out. Its PAW file is pslibrary's, regenerated with an added f projector that was set by agreement with VASP.", "Tb's filled 4f level can really lie above the anions' bands, and narrow the gap greatly.", "The gap in r²SCAN is usually too narrow, unless a real 4f level lies inside it."], "caution": "The crystal's structure or ground state is in some doubt; see the notes after the results.", "values": {"electron_mass_mₑ": 2.2, "electron_masses_by_direction_mₑ": {"along b": 1.4, "at 10° from the normal to the ab plane": 2.3, "at 10° from a": 5.6}, "electron_density_of_states_mass_mₑ": 6.1, "effective_density_of_conduction_states_at_300_K_per_cm3": 3.8e+20, "conduction_bottom_at": "zone-boundary point k = (0.5, 0.5, 0)", "distance_to_the_next_conduction_band_eV": 0.25, "hole_mass_mₑ": 2.2, "hole_masses_by_direction_mₑ": {"at 5° from the normal to the bc plane": 1.2, "at 5° from c": 3.1, "along b": 5.0}, "hole_density_of_states_mass_mₑ": 3.5, "effective_density_of_valence_states_at_300_K_per_cm3": 1.6e+20, "valence_top_at": "near k = (0, 0.76, 0)", "distance_to_the_next_valence_band_eV": 0.1}, "structure": {"cell": {"a": 9.613, "b": 7.992, "c": 6.178, "beta": 126.03}, "sites": [["Tb", "4e", 0, 0.2019, 0.25], ["B", "4e", 0, 0.7799, 0.25], ["B", "8f", 0.225, 0.4367, 0.0898], ["O", "8f", 0.1011, 0.3135, 0.997], ["O", "8f", 0.1045, 0.1094, 0.7055], ["O", "8f", 0.2005, 0.4061, 0.5061]], "relaxed_in": "r²SCAN", "starting_structure": "a measured one from the Crystallography Open Database"}, "ground_state": {"method": "r²SCAN", "program": "our DFT code", "energy_above_hull_meV_per_atom": 25, "magnetic_order_without_4f_moments": "none"}, "notes_on_the_results": {"notes": ["The remaining notes are on the crystal's structure and ground state.", "The crystal lies 25 meV per atom above another structure of this formula, one from the Materials Project in space group Pnma."]}, "run_times": {"this_property": ["Our DFT code, r²SCAN single point with band energies, 5 runs (20 atoms, 45 k-points): from 7 s (bands at 88 k-points) to 18 s (bands at 289 k-points) on 16 vCPUs (AMD EPYC), summing to 62 s.", "Our DFT code, r²SCAN single point with band energies (20 atoms, 45 k-points, bands at 2 k-points): 9 s on 4 vCPUs (AMD EPYC).", "BoltzTraP2, band interpolation and Boltzmann transport (20 atoms, 5 bands, 598 irreducible k-points): 8 s on 4 vCPUs (AMD EPYC).", "Together these used 18 vCPU-minutes."]}}